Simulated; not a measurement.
{"formula": "CaMnTa2N4", "space_group": "Cmcm", "property": "altermagnetism and spin splitting", "method": {"name": "r²SCAN", "program": "dft", "known_error": "Its classing of a given order agreed with a second analysis for all 137 antiferromagnets in our tests, so it is as sure as the calculated order and structure."}, "notes": ["The values leave out spin–orbit coupling.", "The remaining notes are on the crystal's structure and ground state.", "A non-collinear magnetic order, of which none was calculated, may be lower.", "r²SCAN can give a metal moments that are too large, or that the real one lacks, and can choose the wrong order."], "caution": "The crystal's structure or ground state is in some doubt; see the notes after the results.", "values": {"is_altermagnet": false, "largest_spin_moment_within_a_sphere_μB": 2.52}, "structure": {"cell": {"a": 3.126, "b": 10.697, "c": 10.907}, "sites": [["Ca", "4c", 0, 0.1036, 0.25], ["Mn", "4c", 0, 0.8349, 0.25], ["Ta", "8f", 0, 0.3701, 0.0482], ["N", "4a", 0, 0, 0], ["N", "4c", 0, 0.4399, 0.25], ["N", "8f", 0, 0.2716, 0.609]], "relaxed_in": "r²SCAN", "starting_structure": "a calculated one from the Alexandria database"}, "ground_state": {"method": "r²SCAN", "program": "dft", "energy_above_hull_meV_per_atom": 95, "magnetic_order": "antiferromagnetic"}, "notes_on_the_results": {"notes": ["In the calculated order, spins are opposed in all of the Mn–Mn pairs at 3.13 Å. The real crystal's pattern can be another.", "It isn't an altermagnet, since a translation takes one spin's atoms to the other's, which makes the two spins' bands the same at every k-point. None of the orders that were searched is one.", "The remaining notes are on the crystal's structure and ground state.", "In its magnetic order, a distortion strains the crystal by up to 0.2% and shifts atoms by up to 0.05 Å, which is averaged out in the structure that is given.", "The ground state's bands, in r²SCAN, touch or overlap only slightly, and that functional can close a real gap."]}}